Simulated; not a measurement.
{"formula": "Ba2CuAu3Ge4", "space_group": "P-4m2", "property": "optical response and colour of a metal", "method": {"name": "r²SCAN", "program": "dft", "known_error": "In our tests on 21 metals, its reflectance near 633 nm missed the measured one by 4 percentage points in the median, but by 19 to 28 in copper, TiN and AuAl₂, and in an earlier test by 38 in VN."}, "notes": ["The spectrum is that of independent particles, without local fields or spin–orbit coupling. The free electrons' damping isn't calculated, but taken as 0.1 eV. The transitions between bands are smeared by 0.1 eV, and their lifetimes, which would smooth peaks and dips, are left out.", "A reflectance is a flat surface's at normal incidence, and the colour is that of its mirror reflection in daylight. They and ε are means over polarisations. The film is free-standing and has that mean ε, and the sunlight is AM1.5G. The sphere is far smaller than the wavelength, and a value for a range is a mean over photon energy. The dip is the lowest clear local minimum from 390 to 750 nm, and its place is only rough.", "r²SCAN puts the filled d bands of Au too high, so any transitions from them begin too low, in a true metal by some tenths of an eV.", "The lowest plasmon is taken as the first energy at which ε₁ rises through zero with an ε₂ under 2, or under 5 if that zero is sharp. The strongest peak of energy loss can lie far higher. Over 8 eV ε₁ often grazes zero, so the plasmon can be many eV wide, and another zero could have counted. Its energy hasn't been tested against measurement."], "values": {"unscreened_plasma_energy_of_free_electrons_eV": 4.68, "least_unscreened_plasma_energy_over_polarisations_eV": 3.31, "polarisation_of_plasmon_and_onset": "across c", "lowest_plasmon_eV": 12.09, "interband_onset_eV": null, "reflectance_percent": {"450 nm": 42, "550 nm": 47, "633 nm": 54, "650 nm": 54}, "permittivity_at_633_nm": {"ε1": -4.1, "ε2": 13}, "dip_in_reflectance": {"wavelength_nm": 500, "reflectance_percent": 39}, "interband_ε2": {"0.5 eV": 56, "0.75 eV": 32, "1 eV": 18, "1.25 eV": 21, "1.5 eV": 17, "2 eV": 12, "3 eV": 11, "5 eV": 7.2}, "plasmonic_quality_−ε1/ε2_at_633_nm": 0.32, "colour_CIELAB": {"L*": 75, "a*": 6, "b*": 7, "C*": 9}, "sunlight_absorbed_by_an_opaque_piece_percent": 41, "daylight_through_a_10_nm_film_percent": 39, "width_of_hyperbolic_range_eV": 0.0, "absorption_of_a_small_sphere_in_water_um2_per_um3": {"400 to 700 nm": 22, "700 to 1350 nm": 6.9}, "mean_interband_ε2_from_800_to_2500_nm": 27}, "structure": {"cell": {"a": 4.561, "c": 10.64}, "sites": [["Ba", "2g", 0, 0.5, 0.246], ["Cu", "1a", 0, 0, 0], ["Au", "1b", 0.5, 0.5, 0], ["Au", "2g", 0, 0.5, 0.628], ["Ge", "1c", 0.5, 0.5, 0.5], ["Ge", "1d", 0, 0, 0.5], ["Ge", "2g", 0, 0.5, 0.8799]], "relaxed_in": "r²SCAN", "starting_structure": "a calculated one from the Alexandria database"}, "ground_state": {"method": "r²SCAN", "program": "dft", "energy_above_hull_meV_per_atom": 35, "magnetic_order": "none"}, "notes_on_the_results": {"notes": ["The free electrons' plasma energy is 4.68 eV (5.2 across c and 3.3 along c). The plasmon is given for light polarised across c, where the crystal conducts best. That polarisation's ε₁ first rises through zero at 2.47 eV, but with an ε₂ of 10 that is too damped to count as a plasmon. The lowest zero that is sharp, or has little loss, is the plasmon at 12.09 eV.", "Up to 8 eV, the mean ε₂ of the transitions between bands has a local peak of 11 at 3.2 eV. For light polarised across c, the ε₂ of the transitions between bands is already over 1 at 0.3 eV, the lowest energy that is looked at, so no onset is given. A clear window, in which it stays under 1 just above the plasmon, is looked for only where the plasmon lies under 5 eV.", "At 633 nm, depending on the polarisation, it reflects 56% across c and 51% along c, a contrast of 5 points.", "Between 0.5 and 5 eV, a small sphere of it in water absorbs with its most prominent peak at 2.38 eV, where its cross-section for each volume is 26 μm² per μm³ and ε is −0.07 + 7.6i for the polarisation that absorbs most. By 5 eV that cross-section has risen further, to 62. The sphere's plasmon needs ε₁ near −3.5 and a small ε₂.", "From 3.57 eV to 4.71 eV, ε₁ is negative for one polarisation and positive for another, and that is the widest of several such stretches. But to count as hyperbolic it has to be larger in size than ε₂ in both, and no such range is 0.05 eV wide. Within that stretch it comes nearest at 4.24 eV, where ε is −1.5 + 6.3i across c and 1.5 + 8.0i along c."]}, "run_times": {"this_property": ["r²SCAN single point with independent-particle optics (10 atoms, 256 k-points, 128-point k-mesh for the optics, 151 bands, k·p interpolation between the k-points): 2.4 min on 4 vCPUs (AMD EPYC)."]}}